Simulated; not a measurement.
{"property": "capture of carriers at a defect's level", "host": "monoclinic HfO₂", "formula": "HfO2", "space_group": "P2_1/c", "defect": "Al on a site of Hf next to Nb on a site of Hf", "symbol": "Al_Hf–Nb_Hf", "level": "(0/-1)", "series": ["Capture at the levels of Al_Hf–Nb_Hf in monoclinic HfO₂", "Capture at the (0/-1) level of Al_Hf in monoclinic HfO₂, alone and with a neighbouring defect", "Capture at the (0/-1) level of Nb_Hf in monoclinic HfO₂, alone and with a neighbouring defect"], "method": "Every value is calculated by DFT, and not measured, in our plane-wave PAW DFT code. Each is under its method's name: the screened hybrid HSE06; DD-r²SCAN, which is r²SCAN with a share of 1/ε∞ = 0.22 of unscreened exact exchange; the middle-range hybrid HISS; or plain r²SCAN, whose gap is too narrow. The cell has 144 sites, on r²SCAN's lattice, with one mean-value k-point and smooth cutoffs centred on 510 eV (HSE06 and HISS) and 540 eV (DD-r²SCAN and r²SCAN). Each charge's start came from a search of many sites, shapes and spins in r²SCAN and HSE06, on an earlier build. HSE06 relaxed those starts. To find two states that a downhill path joins, one charge's structure is then given the other charge and relaxed. Each method relaxed both states at those spins, and followed each along the line through the minima, with closed shells kept unpolarised. Lower electronic states were searched for at both minima's structures, and not at the other points. The points take a looser SCF tolerance than the default, which moved a test's energy by under 0.2 meV. Where the carrier leaves its orbital on the defect, the difference of the two curves is extended as a straight line. Levels have Kumagai and Oba's correction (Phys. Rev. B 89, 195205), and count from that method's own band edges. The ions beyond the cell are added, as a second vibration that a point charge displaces, to the relaxation energies, Huang–Rhys factors, light, barriers and cross-sections. Cross-sections follow Alkauskas, Yan and Van de Walle (Phys. Rev. B 90, 075202), on each method's anharmonic curves. All take HSE06's electron–phonon coupling with the bands within 26 meV of the edge, uncorrected for the cell's charge, and a point charge's Sommerfeld factor at HSE06's harmonic mean mass. That analysis is by our own code. There is no spin–orbit coupling, dispersion term, vibrational entropy or narrowing of the gap by vibrations.", "lab_check": {"result": "This kind missed most of the marks that were set before it was compared with measurements. Only its levels passed. The figures are HSE06's, mostly for Si, Ge and GaN, and no gate oxide or silicon nitride was checked.", "levels": "Passed in HSE06 and DD-r²SCAN, and missed in the other two. 55 of 57 were found, and missed by 0.13 eV on average (10% of the gap), and by up to 0.67. DD-r²SCAN's missed by 0.13, HISS's by 0.18 and r²SCAN's by 0.28. Differences within a host missed by 0.14 eV, which is 90% of their mean size, though those over 0.2 eV had the right sign in 93% of pairs. The only three in oxides (Ga₂O₃ and ZnO) were all about 0.4 eV too shallow (34 to 71% of their depth). HSE06's gaps of GaN and AlN are 8% too narrow, and the other hybrids' 5 to 16% too wide. Oxides' gaps may be further off.", "relaxation_energies": "Missed. 20 were too large by 0.17 eV on average (53% of the measured mean), as an offset and not a factor, and the other hybrids' were larger still. In GaN about 0.07 eV of that comes from how the measured ones are defined. Changes within a host were good to 28%, and those over 0.1 eV had the right sign in 96% of pairs. Ten phonon energies were 37% too low, largely as they leave out the ions beyond the cell.", "light": "Missed. All 16 energies were too low, by 0.45 eV on average (17%; DD-r²SCAN's missed by 12% and HISS's by 11%) and by up to 1.3 in ZnO, though changes over 0.2 eV within a host all had the right sign. Ten widths in GaN were within 11% on average, but their order was unreliable.", "cross_sections": "Missed badly. 30 of 44 got a value. The 16 that release under three times their relaxation energy were off by a median factor of 10, and by up to 10⁵. The other 14 were off by a median factor of about 6,000, and by up to 10¹⁰ or more, nearly all too low, as were all 7 at attractive centres.", "barriers": "Missed. The cross-sections' own had a value for only 11, which missed by 0.02 eV on average, or as much as their size. Of the 16 classical barriers on the curves, 8 were under 0.1 eV, and the rest were 0.12 to 2.3 eV. So a high barrier or a small cross-section here doesn't show that the real capture is slow."}, "known_error": "A random sample, of 69 levels of 25 defects, was repeated in HSE06 in a cell about twice as large, at one k-point. In gaps over 2 eV the levels moved by 0.3% of the gap on average, the relaxation energies by 1.5% of their mean and the barriers by 5% of theirs. In narrower gaps those were 1.3%, 7% and 27%, the last mostly in a few cases. Cross-sections typically moved under twofold, but at worst by over 10⁵ (in Ge). By the later, fuller set of those repeats, about one in nine distances between the minima, and one in seven Huang–Rhys factors, moved by 10% or more. Searching 26 crossings in all coordinates changed their barriers by about 20% of their mean, and lowered 5 by over 0.1 eV. In a small cell, VASP's HSE06 repeated 172 sums of the two relaxation energies to 0.3% of their mean in the wider gaps, and to 0.5% in the narrower. In one more it ended in another electronic state, and was 55% higher. A barrier that rests on an extended curve is rough. Searching 61 defects again, with three times the random moves, found a lower state at 7 of their 183 stable charges (4%).", "definitions": "Q is the mass-weighted distance along the straight line from the higher charge's minimum (x = 0) to the lower's (x = 1). A charge's relaxation energy is its energy at the other's structure above its own minimum. Its phonon energy is from the cell's curvature along Q about that minimum, and its Huang–Rhys factor counts the phonons in its relaxation. A barrier on the curves is the least classical energy at which the two states meet, with the carrier at its band's edge. Tunnelling or a crossing off the line can make a real activation energy far lower, and a repulsive centre's field adds to it. Marcus's is (released − λ)²/4λ, for the mean relaxation energy λ, where the two are within twofold. A capture is inverted if it releases more than the final charge's relaxation energy. Light's energies are vertical ones, between the level and that band's edge. They're given where they lie in the gap and both charges keep the carrier on the defect, and don't show that it glows. A width is at half height, for a Gaussian. It takes one vibration along the line for all those in the cell, and so is narrower than they would give wherever soft and stiff ones both take part. A cross-section is for direct capture by many phonons alone, into one final structure, and is the coefficient over √(3kT/m), with the density-of-states mass. It leaves out capture through excited or hydrogen-like states, other vibrations, Auger capture and light, so a real one can be far larger. The carrier is taken to be in its band, though many oxides trap holes by themselves. A host's atom between the sites, with an empty site beside it, has sometimes just swung aside by about 1 Å, with its bonds whole. A small v is a vacancy.", "notes_with_values_in_HSE06_unless_they_name_another_method": ["In this host HSE06 traps a hole with no defect, about 0.11 eV from its band's edge. So a defect binds one only by as much as its level is deeper than that.", "Some of these results are doubtful; see the notes after them."], "band_gap_eV": {"HSE06": 5.72, "DD-r²SCAN": 6.58, "HISS": 6.58, "r²SCAN": 4.59}, "level_above_valence_band_eV": {"HSE06": 4.1, "DD-r²SCAN": 4.46, "HISS": 4.49, "r²SCAN": 3.46}, "distance_between_the_minima_u½Å": {"HSE06": 1.51, "DD-r²SCAN": 1.53, "HISS": 1.53, "r²SCAN": 1.52}, "longest_move_of_an_atom_Å": {"HSE06": 0.09, "DD-r²SCAN": 0.1, "HISS": 0.1, "r²SCAN": 0.09}, "part_of_each_relaxation_energy_from_ions_beyond_the_cell_eV": 0.28, "states": [{"charge": 0, "net_spin_μB": 0, "structure_in_HSE06": "One Al lies on a 7-fold site of Hf, with 6 O at 1.85 to 2.19 Å. One Nb lies on a 7-fold site of Hf, with 7 O at 1.94 to 2.23 Å. Those two atoms are 3.78 Å apart.", "relaxation_energy_eV": {"HSE06": 0.92, "DD-r²SCAN": 0.96, "HISS": 1.01, "r²SCAN": 0.84}, "phonon_energy_meV": {"HSE06": 49, "DD-r²SCAN": 50, "HISS": 52, "r²SCAN": 46}, "Huang_Rhys_factor": {"HSE06": 16.0, "DD-r²SCAN": 17.0, "HISS": 17.0, "r²SCAN": 16.0}}, {"charge": -1, "net_spin_μB": 1, "structure_in_HSE06": "One Al lies on a 7-fold site of Hf, with 6 O at 1.85 to 2.11 Å. One Nb lies on a 7-fold site of Hf, with 7 O at 2.01 to 2.25 Å. Those two atoms are 3.76 Å apart.", "relaxation_energy_eV": {"HSE06": 0.92, "DD-r²SCAN": 0.96, "HISS": 1.02, "r²SCAN": 0.82}, "phonon_energy_meV": {"HSE06": 48, "DD-r²SCAN": 49, "HISS": 51, "r²SCAN": 44}, "Huang_Rhys_factor": {"HSE06": 17.0, "DD-r²SCAN": 17.0, "HISS": 18.0, "r²SCAN": 15.0}}], "electron_capture": {"reaction": "Al_Hf–Nb_Hf(0) + e⁻ → Al_Hf–Nb_Hf(-1)", "centre": "neutral", "energy_released_eV": {"HSE06": 1.62, "DD-r²SCAN": 2.12, "HISS": 2.09, "r²SCAN": 1.13}, "barrier_rests_on_an_extended_curve_in": "DD-r²SCAN and r²SCAN", "barrier_on_the_curves_eV": {"r²SCAN": 0.03}, "Marcus's_barrier_eV": {"HSE06": 0.13, "DD-r²SCAN": 0.35, "HISS": 0.28, "r²SCAN": 0.03}, "emitted_light_eV": {"HSE06": 0.7, "DD-r²SCAN": 1.16, "HISS": 1.07, "r²SCAN": 0.31}, "its_width_at_0_K_eV": {"HSE06": 0.55, "DD-r²SCAN": 0.56, "HISS": 0.58}, "absorbed_light_that_frees_the_carrier_eV": {"HSE06": 2.54, "DD-r²SCAN": 3.08, "HISS": 3.1, "r²SCAN": 1.97}, "direct_multiphonon_cross_section_at_300_K_cm²": {"HSE06": 6.3e-16, "DD-r²SCAN": 8.8e-18, "HISS": 3.4e-17, "r²SCAN": 6.5e-15}, "its_range_among_the_hybrids_in_decades": 1.9, "in_HSE06": {"coupling_eV_per_u½Å": 0.043, "coupling_taken_at": "Al_Hf–Nb_Hf(-1)", "Sommerfeld_factor_at_300_K": 1.0, "coefficient_at_300_K_cm³_per_s": 5.9e-09, "cross_section_cm²": {"150 K": 5.7e-16, "450 K": 8.4e-16}, "its_activation_energy_near_300_K_eV": 0.01}}, "hole_capture": {"reaction": "Al_Hf–Nb_Hf(-1) + h⁺ → Al_Hf–Nb_Hf(0)", "centre": "attractive", "energy_released_eV": {"HSE06": 4.1, "DD-r²SCAN": 4.46, "HISS": 4.49, "r²SCAN": 3.46}, "barrier_on_the_curves_eV": {"HSE06": "over 2.5", "DD-r²SCAN": "over 2.5", "HISS": "over 2.5"}, "Marcus's_barrier_eV": {"HSE06": "over 2.5", "DD-r²SCAN": "over 2.5", "HISS": "over 2.5", "r²SCAN": 2.08}, "emitted_light_eV": {"HSE06": 3.18, "DD-r²SCAN": 3.5, "HISS": 3.48, "r²SCAN": 2.62}, "its_width_at_0_K_eV": {"HSE06": 0.54, "DD-r²SCAN": 0.56, "HISS": 0.57, "r²SCAN": 0.52}, "absorbed_light_that_frees_the_carrier_eV": {"HSE06": 5.02, "DD-r²SCAN": 5.42, "HISS": 5.51, "r²SCAN": 4.28}, "doubts_on_the_cross_section": "In HSE06 the capture releases over three times its relaxation energy, where one vibration gives far too little, and other routes usually take over. An attractive centre often captures much faster through its hydrogen-like states.", "direct_multiphonon_cross_section_at_300_K_cm²": {"HSE06": "under 1e-24", "DD-r²SCAN": "under 1e-24", "HISS": "under 1e-24", "r²SCAN": "under 1e-24"}, "in_HSE06": {"coupling_eV_per_u½Å": 0.0051, "coupling_taken_at": "Al_Hf–Nb_Hf(0)", "Sommerfeld_factor_at_300_K": 15.0}}, "agreement_between_methods": {"the_level_lies": {"in the gap's upper half": "HSE06, DD-r²SCAN, HISS and r²SCAN"}, "the_lower_barrier_on_the_curves_is": {"the electron's": "HSE06, DD-r²SCAN, HISS and r²SCAN"}, "the_electron's_capture_is": {"inverted": "HSE06, DD-r²SCAN, HISS and r²SCAN"}, "the_hole's_capture_is": {"inverted": "HSE06, DD-r²SCAN, HISS and r²SCAN"}, "range_of_λ_among_the_hybrids_as_percent_of_its_mean": 10}, "atoms_in_HSE06": {"orbital_that_takes_the_carrier": "By Löwdin's projections at x = 0.5 and one k-point, which can make like atoms differ, it has 72% on Nb1 (mostly d), and 1% on the half of the atoms that is furthest from the defect.", "bonds_and_near_distances_that_change_most_Å_from_0_to_-1": ["O11–Al1 2.190 → 2.092", "Hf1–O5 2.202 → 2.106", "O5–Nb1 1.938 → 2.024", "O11–Nb1 2.151 → 2.237", "O4–Nb1 1.937 → 2.013", "O6–Nb1 1.987 → 2.058"], "columns": "atom | place at x = 0, in Å from the defect's middle | move to x = 1, in Å | moments at x = 0 and 1, in μB | Bader charges likewise", "nearest_atoms": ["Al1 | 0.96 0.18 1.61 | 0.00 -0.04 -0.04 | 0.00 0.00 | 2.59 2.59", "Nb1 | -0.96 -0.18 -1.61 | 0.01 0.01 -0.03 | 0.00 0.76 | 2.94 2.56", "O1 | 2.50 -0.86 1.70 | 0.01 -0.02 0.01 | 0.00 0.00 | -1.46 -1.46", "O2 | 1.58 0.86 3.27 | 0.00 -0.01 -0.02 | 0.00 0.00 | -1.45 -1.44", "O3 | 1.85 1.62 0.68 | 0.01 -0.03 -0.01 | 0.00 0.00 | -1.47 -1.47", "O4 | -2.09 -1.61 -0.96 | 0.01 -0.06 0.03 | 0.00 0.02 | -1.29 -1.33", "O5 | -0.52 1.34 -0.49 | -0.03 0.08 0.04 | 0.00 0.03 | -1.29 -1.33", "O6 | -2.64 0.84 -1.93 | -0.03 0.08 -0.04 | 0.00 0.02 | -1.30 -1.33", "O7 | -0.63 1.27 2.25 | -0.02 0.00 0.02 | 0.00 0.00 | -1.48 -1.48", "O8 | 0.54 -1.28 -2.57 | 0.05 -0.03 -0.06 | 0.00 0.02 | -1.36 -1.39", "O9 | -0.19 -1.30 2.58 | -0.01 0.00 0.02 | 0.00 0.00 | -1.45 -1.45", "O10 | -1.69 -0.83 -3.49 | -0.01 -0.01 -0.03 | 0.00 0.01 | -1.32 -1.33", "O11 | 0.15 -1.06 0.00 | 0.05 -0.01 0.04 | 0.00 0.02 | -1.40 -1.44", "O12 | 0.11 1.29 -2.90 | 0.03 0.03 -0.02 | 0.00 0.02 | -1.38 -1.39", "Hf1 | -1.37 2.77 0.95 | 0.01 -0.01 -0.01 | 0.00 0.01 | 2.78 2.77"]}, "curves_in_HSE06": {"columns": "x | Q in u½Å | the cell's energy in eV above its own minimum, of Al_Hf–Nb_Hf(0) | of Al_Hf–Nb_Hf(-1). Brackets mark a point that the curve leaves out, as one charge's electrons are changing their state there or before it, and a dash one that wasn't obtained.", "points": ["-1.90 | -2.88 | 2.612 | –", "-1.41 | -2.14 | 1.410 | –", "-0.94 | -1.42 | 0.608 | (2.274)", "-0.46 | -0.70 | 0.145 | 1.358", "0.00 | 0.00 | 0.000 | 0.637", "0.25 | 0.38 | 0.041 | 0.358", "0.50 | 0.76 | 0.162 | 0.159", "0.75 | 1.14 | 0.362 | 0.040", "1.00 | 1.51 | 0.638 | 0.000", "1.47 | 2.23 | 1.358 | 0.139", "1.98 | 2.99 | 2.423 | 0.599", "2.49 | 3.78 | 3.811 | 1.400", "3.04 | 4.60 | 5.591 | 2.601"]}, "host_crystal": {"primitive_cell_Å": ["5.1136 0.0000 -0.0068", "0.0000 5.1816 0.0000", "-0.8647 0.0000 5.2237"], "supercell_matrix": [[-1, 2, -1], [1, 2, 1], [2, -1, -1]], "nearest_image_Å": 12.4, "means_over_directions_in_r²SCAN": {"optical_permittivity": 4.55, "static_permittivity": 17.6, "mean_longitudinal_optical_phonon_meV": 83}, "masses_of_one_band_and_valley_in_HSE06": {"electron": {"density_of_states": 1.6, "harmonic_mean": 1.3}, "hole": {"density_of_states": 3.1, "harmonic_mean": 2.7}}}, "notes_on_the_results": {"notes_with_values_in_HSE06_unless_they_name_another_method": ["This Al_Hf–Nb_Hf(0) lies 0.02 eV above the lowest that was found at that charge. The level between the two charges' lowest states is at 4.12 eV from the valence band's edge."]}, "run_times": ["HSE06 relaxation and search for lower electronic states in our DFT code, 3 runs (144 atoms): 29 to 49 s each on one H100.", "HSE06 in our DFT code: both charges' relaxations, the points of both curves, and the searches for lower electronic states (144 atoms): 280 s on one H100.", "HSE06 relaxation of the perfect supercell, and band edges in the primitive cell, in our DFT code (144 atoms): 19 s on one H200.", "HSE06 electron–phonon couplings with the band edges in our DFT code (144 atoms): 189 s on one H100.", "DD-r²SCAN in our DFT code: both charges' relaxations, the points of both curves, and the searches for lower electronic states (144 atoms): 336 s on one H100.", "DD-r²SCAN relaxation of the perfect supercell, and band edges in the primitive cell, in our DFT code (144 atoms): 17 s on one H200.", "HISS in our DFT code: both charges' relaxations, the points of both curves, and the searches for lower electronic states (144 atoms): 331 s on one H100.", "HISS relaxation of the perfect supercell, and band edges in the primitive cell, in our DFT code (144 atoms): 49 s on one H200.", "r²SCAN in our DFT code: both charges' relaxations, the points of both curves, and the searches for lower electronic states (144 atoms): 1,306 s on 32 vCPUs (AMD EPYC 9755).", "r²SCAN relaxation of the perfect supercell, and band edges in the primitive cell, in our DFT code (144 atoms): 20 s on 32 vCPUs (AMD EPYC)."]}